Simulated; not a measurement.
{"fragment": "AlH(CH3)", "formula": "AlCH4", "covered_by": "chd*, 3 in the cell, or 1.9 a nm²", "abbreviations": {"chd": "1,3-cyclohexadiene, C6H8"}, "face": "RuAl(100)", "about": "Part of a network of reactions for the thermal atomic layer deposition of RuAl on itself. The slab was cut from the crystal at rev-vdW-DF2's lattice (a = 2.993 Å), and is 8.8 Å thick, with its lowest 57% of atoms held and Al outermost. In rev-vdW-DF2 it had the lowest surface energy of 8 endings of 5 low-index faces that aren't polar, each in its smallest cell, at chemical potentials midway between those of the film's equilibria with its two neighbouring solids. In rev-vdW-DF2's tests of this slab with Cl, CO and an adatom, a finer k-mesh than the energies' moved an energy of adsorption by up to 0.02 eV (0.9%), a wider cell (where the site was the same) by 0.02 eV (0.9%), and more held layers by 0.02 eV (1.2%), where the percentages are of those energies' mean size.", "method": "Plane-wave PAW DFT in our DFT code. rev-vdW-DF2 made the structures and vibrations, from starts that learned potentials proposed, and r²SCAN+rVV10, optB88-vdW and RPBE are single points on those structures. optB88-vdW is close kin to rev-vdW-DF2, so their agreement shows little. RPBE has no dispersion, so it binds large fragments too weakly, to the slab and to each other. A star marks what is adsorbed. Energies are electronic, with no zero-point energy unless they say so. PET-MAD ran with D3 dispersion. The slab is Al72Ru54, with its lowest 72 atoms held, in a cell of 1.61 nm² by 25 Å, with a dipole correction. Its k-mesh is 2×2 shifted for structures and 3×3 for energies, which are extrapolated from a Gaussian smearing of 0.2 eV. Each energy had a search for lower electronic states. rev-vdW-DF2's also tested for a magnet, and the other methods have spin only where it found one. In a bond or a structure the slab's atoms are marked (s) and the layer's (l), and z is from the slab's highest atom under the layer alone. Atoms count as bonded within 1.22 times the sum of their covalent radii plus 0.1 Å, and hollows of different stacking aren't told apart. Wavenumbers are with the slab held still, so by the reduced mass the stretch of a bond to one of its atoms is too low, by up to about half where that atom is much the lighter. The layer is held still too, so the stretch of a heavy atom's bond to one of its light atoms can be several times too low. The layer's copies are spectators, and whatever the equation names is added to them. Every structure has that same count, which stay whole on the slab but are arranged anew, and its energy is taken against the layer alone, as its own search arranged it, which needn't be the lowest way. What is added can squeeze the spectators into the rest of a small cell, which can cost more than on a wide face at this coverage. Only a metal atom that is added, bare or in a complex, may bond to spectators, and not if one of its ligands is their like. Any other bond to one counts as another species, and so as another step. Whether such a layer would form, or last at a process's temperature, isn't tested here.", "the_layer_alone_in_rev-vdW-DF2": {"copies_by_their_bonds": {"C to 1 Al (×4)": 2, "C to 1 Al (×3)": 1}}, "known_errors": ["Against 9 binding energies of H, O and small molecules on Ru, Rh and Ir, derived from measurements, the mean absolute error was 0.33 eV (29% of the mean size) in rev-vdW-DF2, 0.49 (43%) in r²SCAN+rVV10, 0.33 (29%) in optB88-vdW and 0.29 (25%) in RPBE. In rev-vdW-DF2, all of them were too strong. RPBE's error is mostly that of NH₃ and two alkanes, which it binds too weakly or not at all. In rev-vdW-DF2, 7 differences between them of over 0.2 eV (0.61 on average) were 25% off, and 100% had the right sign. So rev-vdW-DF2 missed our pass mark (0.2 eV and 25%, with differences under 50% off and 85% right in sign). Trends between faces are barely tested. No measured case had a halogen, a precursor or a large ligand, or was on Mo or a compound.", "In all 26 whole reactions that were checked against tabulated enthalpies (of metal halides, carbonyls and RuO₄), all four methods put the way from the gaseous precursor to the film too far uphill, by a mean 1.6 to 1.9 eV a molecule (47% to 57% of the mean size). Their spread doesn't show this error, and how it's shared among the steps is unknown.", "That check is of clean faces. Among spectators only two values were checked, water's binding among O on Ru and CO's barrier to burning among O on Rh (with 0.44 of a layer, against the measured 0.5), and the mean absolute error was 0.18 eV (20% of the mean size) in rev-vdW-DF2, 0.33 (37%) in r²SCAN+rVV10, 0.18 (21%) in optB88-vdW and 0.27 (30%) in RPBE. These are too few for a pass.", "A lower arrangement may exist. A fragment that is no step's reactant has seldom had such a start.", "Of 161 random states and tops on covered faces, a search twice as long from another seed found one lower by over 0.1 eV for 29 (18%), by 1.12 eV at most, and only a higher one for 25. It found one for 1 of the 2 that had none.", "In 14 random cases with no spin in the narrower cells, VASP's r²SCAN+rVV10 gave the saddles' heights over their two ends within 0.008 eV of this program's on average (1.0% of their mean size), and 0.04 eV at worst."], "search": "The learned potential PET-MAD relaxed 68 starts, and then 32 changes to the lowest. Some were set aside, as it broke up (2 starts); it bonded to a spectator (1 start). Another learned potential relaxed the lowest again. DFT relaxed 4 of the proposed structures.", "reaction": "Al(solid) + CH4(g) → AlH(CH3)*", "its_energy_eV": {"covered": {"rev-vdW-DF2": 0.08, "r²SCAN+rVV10": 0.12, "optB88-vdW": -0.07, "RPBE": 0.54, "range": "0.61 eV, 301% of their mean size (0.19 eV without RPBE)", "signs": "differ"}, "clean": {"rev-vdW-DF2": 0.2, "r²SCAN+rVV10": 0.22, "optB88-vdW": 0.05, "RPBE": 0.54}}, "rise_from_the_clean_face_eV": {"rev-vdW-DF2": -0.12, "r²SCAN+rVV10": -0.1, "optB88-vdW": -0.13, "RPBE": 0.0, "range": "0.13 eV, of values near zero (0.03 eV without RPBE)", "signs": "too near zero to tell"}, "in_rev-vdW-DF2": {"bonded": "Al to 4 Al and 1 Ru; H to 1 Al", "bonded_on_the_clean_face": "Al to 4 Al and 1 Ru; H to 1 Al", "bonds_to_the_slab_Å": {"Al1–Ru(s)": [2.54], "Al1–Al(s)": [2.57, 2.76, 2.8, 2.95], "H6–Al(s)": [1.78]}, "own_bonds_Å": {"Al1–C2": 1.98, "C2–H3": 1.1, "C2–H4": 1.1, "C2–H5": 1.1, "Al1–H6": 1.76}, "bader_charge_e": 0.15, "bader_charges_e": {"Al1": 1.74, "C2": -0.72, "H3": 0.0, "H4": 0.0, "H5": -0.01, "H6": -0.87}, "work_function_eV": {"the_layer_alone": 3.58, "with_it": 3.65}, "wavenumbers_cm-1": "60 90 107 130 219 229 572 609 618 633 1165 1206 1278 1390 1393 2923 2996 3002", "to_the_nearest_spectators_Å": ["H5–H(l) 2.54", "H5–H(l) 2.95", "Al1–H(l) 4.06"], "structure_Å": "Al1 0.00 0.00 1.33; C2 -0.08 0.87 3.10; H3 -1.00 0.62 3.63; H4 0.77 0.56 3.73; H5 -0.04 1.97 3.01; H6 0.01 -1.74 1.61; Ru(s) 0.00 0.19 -1.20; Al(s) 0.02 2.46 -0.31; Al(s) -2.28 0.20 -0.28; Al(s) -0.02 -2.12 -0.13; Al(s) 2.27 0.21 -0.23; H(l) -1.45 4.00 2.40; H(l) 2.53 3.40 3.26; H(l) -3.89 -0.76 2.25"}, "notes": ["Some of the clean face's values are from a cell of another width."], "run_times": ["a search for a fragment's layers with the learned potential PET-MAD (252 atoms): 9,763 s on 16 vCPUs (AMD EPYC).", "anneals by molecular dynamics, and relaxations with a learned potential, and not DFT (168 atoms): 52 s on one shared H100.", "relaxations with a learned potential, and not DFT, 2 runs (168 to 174 atoms): 2 to 3 s each on one shared H100.", "rev-vdW-DF2 relaxation of a slab in our DFT code, 8 runs (168 to 174 atoms): 179 to 566 s each on 16 vCPUs (AMD EPYC, Intel Xeon).", "rev-vdW-DF2 single point on a slab in our DFT code, with a search for lower electronic states, 5 runs (168 to 174 atoms): 141 to 409 s each on 16 vCPUs (AMD EPYC, Intel Xeon).", "a search for a fragment's poses with the learned potential PET-MAD (132 atoms): 270 s on 16 vCPUs (AMD EPYC).", "a search for a fragment's poses among spectators with the learned potential PET-MAD (174 atoms): 773 s on 16 vCPUs (Intel Xeon).", "r²SCAN+rVV10 single point on a slab in our DFT code, with a search for lower electronic states, 2 runs (168 to 174 atoms): 221 to 413 s each on 16 vCPUs (AMD EPYC, Intel Xeon).", "optB88-vdW single point on a slab in our DFT code, with a search for lower electronic states, 2 runs (168 to 174 atoms): 80 to 227 s each on 16 vCPUs (AMD EPYC, Intel Xeon).", "RPBE single point on a slab in our DFT code, with a search for lower electronic states, 2 runs (168 to 174 atoms): 90 to 96 s each on 16 vCPUs (Intel Xeon).", "rev-vdW-DF2 force constants of an adsorbate by finite differences in our DFT code (174 atoms): 1,706 s on 16 vCPUs (Intel Xeon)."]}